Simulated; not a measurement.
{"step": "TaF5* + H* → TaF4* + HF*", "face": "ε-TaN(10-11)", "about": "Part of a network of reactions for the thermal atomic layer deposition of TaN on itself. The slab was cut from the crystal at rev-vdW-DF2's lattice (a = 5.210, c = 2.913 Å), and is 9.2 Å thick, with its lowest 58% of atoms held and N outermost. In rev-vdW-DF2 it had the lowest surface energy of 12 endings with the film's own formula, of 4 low-index faces that aren't polar, each in its smallest cell. In rev-vdW-DF2's tests of this slab with Cl, CO and an adatom, a finer k-mesh than the energies' moved an energy of adsorption by up to 0.02 eV (0.7%), a wider cell (where the site was the same) by 0.006 eV (0.3%), and more held layers by 0.03 eV (1.1%), where the percentages are of those energies' mean size. Vibrations are taken on a rigid slab, so by the reduced mass the stretch of a bond to one of its N, other than H's, can be a quarter or more too low. The film is taken to be this form of the crystal, though it may grow in another, or be amorphous.", "method": "Plane-wave PAW DFT in our DFT code. rev-vdW-DF2 made the structures and vibrations, from starts that learned potentials proposed, and r²SCAN+rVV10, optB88-vdW and RPBE are single points on those structures. optB88-vdW is close kin to rev-vdW-DF2, so their agreement shows little, and RPBE has no dispersion, so it binds large fragments too weakly. A star marks what is adsorbed. Each fragment is alone in its cell on a clean face, where a film that grows is crowded and rough. Energies are electronic, with no zero-point energy unless they say so. The slab is Ta48N48, with its lowest 56 atoms held, in a cell of 1.12 nm² by 25 Å, with a dipole correction. Its k-mesh is 2×2 shifted for structures and 3×3 shifted for energies, which are extrapolated from a Gaussian smearing of 0.2 eV. Each energy had a search for lower electronic states. rev-vdW-DF2's also tested for a magnet, and the other methods have spin only where it found one. Wavenumbers are with the slab held still, so by the reduced mass the stretch of a bond to one of its atoms is too low, by up to about half where that atom is much the lighter. Reactants and products are each at their lowest found, and apart, from runs that aren't among those timed here. For a metal complex that any cycle doses, a whole silane, H2, O2, O3 and N2O, that is only among the forms in which it lands from the gas. Atoms count as bonded within 1.22 times the sum of their covalent radii plus 0.1 Å, and hollows of different stacking aren't told apart.", "search": "The learned potential PET-MAD began 18 scans and 40 guesses with the bonds half made, and refined the lowest, which it also tried at 24 other places. Another learned potential climbed from 32 copies of the lowest tops. DFT tried 2 of the lowest paths, and a lower one may exist. Moves between sites and conformers are taken to be faster than the step. One calculator jumped between all these structures, which is the likely cause of any warning on its trajectory's energy.", "known_errors": ["Against 15 barriers of small molecules on Ru, Rh, Ir and NiAl, derived from measurements (three are those of functionals that match molecular beams, one of them RPBE), the mean absolute error was 0.41 eV (46% of the mean size) in rev-vdW-DF2, 0.50 (55%) in r²SCAN+rVV10, 0.35 (39%) in optB88-vdW and 0.16 (18%) in RPBE. On average rev-vdW-DF2 put the 7 from the gas 0.56 eV (77%) too low, the 5 splittings on the surface 0.29 eV (31%) too low and the 3 recombinations 0.28 eV (22%) too high. In rev-vdW-DF2, 29 differences between them of over 0.2 eV (0.87 on average) were 58% off, and 86% had the right sign. So rev-vdW-DF2 missed our pass mark (0.2 eV and 25%, with differences under 50% off and 85% right in sign). RPBE met it. Trends between faces are barely tested. No measured case had a halogen, a precursor or a large ligand, or was on Mo or a silicide.", "In all 26 whole reactions that were checked against tabulated enthalpies (of metal halides, carbonyls and RuO₄), all four methods put the way from the gaseous precursor to the film too far uphill, by a mean 1.6 to 1.9 eV a molecule (47% to 57% of the mean size). Their spread doesn't show this error, and how it's shared among the steps is unknown.", "A random 162 steps were searched again on PET-MAD alone, about three times as hard and from another seed. In rev-vdW-DF2 its top was over 0.1 eV lower (about 14% of a typical barrier) in 24, and that much higher in 11. Only 10 of the lower ones were converged saddles that lead to the products, and those were at most 0.5 eV lower.", "As a test of the program alone, VASP made r²SCAN+rVV10 single points on the same structures for 1099 steps of smaller fragments without spin. Its barriers differed from our DFT code's by a mean 0.004 eV (0.6% of their mean size), and by at most 0.03."], "outcome": "On the lowest proposed path DFT couldn't converge this step's saddle, so the barrier is only an estimate, which may be too high or too low. The top is no stationary point: DFT relaxed it with its reacting coordinates held where PET-MAD's path was highest, and with springs on any other bond within the adsorbate that was about to part. ", "in_rev-vdW-DF2": {"apart": {"TaF5*": "Ta to 1 N and 4 Ta; F to 1 Ta (×3)", "H*": "H to 2 Ta", "TaF4*": "Ta to 1 N and 4 Ta; F to 1 Ta (×3)"}, "at_the_top": {"bonds_to_the_slab_Å": {"Ta1–N(s)": [2.08, 2.21], "Ta1–Ta(s)": [2.84, 3.31, 3.4, 3.48], "F2–Ta(s)": [2.28], "F4–Ta(s)": [2.16, 2.35], "F5–Ta(s)": [2.31], "H7–Ta(s)": [2.1, 2.21]}, "own_bonds_Å": {"Ta1–F2": 2.04, "Ta1–F3": 1.89, "Ta1–F4": 2.18, "Ta1–F6": 1.89, "F5–H7": 1.12}, "bader_charge_e": -0.6, "bader_charges_e": {"Ta1": 2.57, "F2": -0.71, "F3": -0.66, "F4": -0.74, "F5": -0.66, "F6": -0.64, "H7": 0.24}, "work_function_eV": {"clean": 4.28, "with_it": 5.2}, "d_band_centre_of_the_bonded_atoms_when_clean_eV": 0.98, "largest_move_of_a_slab_atom_Å": 0.22, "wavenumbers_cm-1": "530i 72 78 96 133 153 175 177 194 223 230 268 292 360 399 435 468 606 634 657 1484", "structure_Å": "Ta1 0.00 0.00 1.22; F2 1.85 0.81 1.50; F3 -0.76 1.45 2.16; F4 1.51 -1.51 0.77; F5 3.75 -0.90 1.59; F6 -0.28 -1.10 2.74; H7 3.98 -1.48 0.66; Ta(s) -1.33 0.08 -1.29; Ta(s) 0.63 -2.61 -0.86; Ta(s) 0.62 2.68 -0.92; N(s) 0.74 0.62 -0.77; Ta(s) 2.91 0.02 -0.35; N(s) -0.91 -1.49 0.10; Ta(s) 4.13 -2.57 -1.26"}}, "notes": ["HF* has no energy, as it relaxed to F* + H*."], "run_times": ["a search for a fragment's poses with the learned potential PET-MAD (102 atoms): 1,020 s on 16 vCPUs (AMD EPYC).", "a search for a step's saddles with the learned potential PET-MAD (103 atoms): 2,882 s on 16 vCPUs (Intel Xeon).", "rev-vdW-DF2 search for a saddle and its ends in our DFT code, with the learned potential PET-MAD choosing the steps (103 atoms): 3,584 s on 16 vCPUs (Intel Xeon).", "rev-vdW-DF2 relaxation of a slab in our DFT code (96 atoms): 72 s on 16 vCPUs (AMD EPYC).", "rev-vdW-DF2 single point on a slab in our DFT code, with a search for lower electronic states, 3 runs (96 to 103 atoms): 51 to 1,891 s each on 16 vCPUs (Intel Xeon).", "r²SCAN+rVV10 single point on a slab in our DFT code, with a search for lower electronic states, 2 runs (96 to 103 atoms): 327 to 514 s each on 16 vCPUs (AMD EPYC, Intel Xeon).", "optB88-vdW single point on a slab in our DFT code, with a search for lower electronic states, 2 runs (96 to 103 atoms): 78 to 101 s each on 16 vCPUs (AMD EPYC).", "RPBE single point on a slab in our DFT code, with a search for lower electronic states, 2 runs (96 to 103 atoms): 71 to 153 s each on 16 vCPUs (AMD EPYC, Intel Xeon).", "searches for saddles and their ends with a learned potential, and not DFT (103 atoms): 31 s on one shared H100.", "rev-vdW-DF2 force constants of an adsorbate by finite differences in our DFT code, 2 runs (103 atoms): 519 to 612 s each on 16 vCPUs (AMD EPYC, Intel Xeon)."]}